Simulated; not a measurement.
{"formula": "Y8AuSb3Te4", "space_group": "R-3m", "property": "Mössbauer parameters", "of": {"nucleus": "121Sb"}, "method": {"name": "r²SCAN+rVV10", "program": "dft", "known_error": "In our tests its isomer shifts missed 16 measured ones by 0.5 mm/s on average, and its quadrupole couplings missed 83 measured ones of various elements, three of them Sb's, by 10% in the median."}, "notes": ["The parameters are for atoms at rest. Velocities are for the γ ray of 37.13 keV. The coupling is eQVzz, for the ground level's tabulated quadrupole moment Q of −543 mb (Stone, IAEA, INDC(NDS)-0833, 2021).", "The hyperfine field rests on the calculated magnetic order, leaves out its orbital and dipolar parts, and isn't given as a value. At Sb in Pd₂MnSb it was 15% too large (Phys. Rev. C 13, OSTI 7362589).", "The isomer shift is against InSb, from the density at the nucleus by a straight line that is fitted to the measured shifts of 16 sites. In our tests that line put InSb itself at +0.47 mm/s, and not at zero. How well it ranks similar crystals hasn't been tested.", "Spin–orbit coupling is left out, which can move the gradients at and beside Au, Sb and Te. In our tests it moved some heavy elements' by next to nothing, and Bi's in Bi₂Se₃ by over half.", "The gradients are those of the magnetic state, whose order, uneven filling of the orbitals or slight distortion can give a site a gradient or an asymmetry that the structure's symmetry forbids."], "caution": "The crystal's structure or ground state is in some doubt; see the notes after the results.", "structure": {"cell": {"a": 8.66, "c": 21.439}, "sites": [["Y", "6c", 0, 0, 0.254], ["Y", "18h", 0.1602, 0.8398, 0.0775], ["Au", "3a", 0, 0, 0], ["Sb", "9e", 0.5, 0, 0], ["Te", "3b", 0, 0, 0.5], ["Te", "9d", 0.5, 0, 0.5]], "relaxed_in": "r²SCAN+rVV10", "starting_structure": "a calculated one from the Alexandria database"}, "values": {"sites": {"Sb": {"isomer_shift_mm_per_s": 1.62, "quadrupole_coupling_mm_per_s": -0.74, "Vzz_1e21_V_per_m2": 1.68, "asymmetry": 0.03, "Vzz_axis": "at 39° to its shortest bond (to Y)", "contact_hyperfine_field_T": null}}}, "ground_state": {"method": "r²SCAN+rVV10", "program": "dft", "energy_above_hull_meV_per_atom": 27, "magnetic_order": "ferromagnetic", "kind_of_order_is_decided_in_this_method": false}, "notes_on_the_results": {"notes": ["At Sb the calculation gives a contact hyperfine field of +1.6 T, counted as positive along the crystal's net spin moment.", "By Löwdin's projections, Sb's valence shell holds 1.50 s and 4.02 p electrons, of which the p orbital along the axis of Vzz holds 1.35 electrons, and the two across it 1.34 each on average. These counts move charge from anions to cations, so they compare only between sites with like neighbours, and to about 0.03 electron. In our tests an imbalance of under 0.2 electron followed the gradient poorly. In a few test crystals an s electron was worth about −19 mm/s of shift, and a p electron +1.", "The remaining notes are on the crystal's structure and ground state.", "The magnetic order is undecided, since the lowest states are too close to rank with confidence. DFT often gives a metal weak moments that the real one lacks, so this one's may not be real."]}, "run_times": {"this_property": ["r²SCAN+rVV10 single point with electric field gradients, 2 runs (16 atoms, spin-polarised): 65 s (6×6×6 k-mesh) and 2.0 min (432 k-points) on 16 vCPUs (Intel Xeon).", "r²SCAN+rVV10 single point (16 atoms, 8×8×8 k-mesh, spin-polarised): 2.8 min on 16 vCPUs (Intel Xeon).", "Together these used 94 vCPU-minutes."]}}